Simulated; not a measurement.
{"series": "the reactions of one O vacancy (at O227, a vacancy of O) in a stack of monoclinic ZrO₂(001) on amorphous SiO₂, by the reagent", "what_changes": "the reagent", "about": "These values are gathered from the members' own records, and the series may have further members that aren't given here. A pair of members is compared in the methods that have both. The methods disagree on it if two put it in opposite orders, each by more than any stated margin, and it's otherwise too close to tell if one is within that margin. Signs are counted likewise. A percentage is null where the mean size is within the margin. Agreement between methods doesn't show that they're right.", "quantities": [{"quantity": "the barrier from the start, in eV", "methods_and_checks": [{"for": ["H that leaves"], "about": "Plane-wave PAW DFT, with waves that fade out about a cutoff of 510 eV and end at 561, the one k-point (¼, ¼, ¼) and 0.01 eV of Gaussian smearing. A learned potential proposed each route, and r²SCAN and HSE06 each relaxed its ends and its elastic band, unless a member's note says otherwise. The other hybrids are single points on HSE06's path, and the other functionals on r²SCAN's. Each member has its own lowest route, so the partner atoms can differ, as well as what the series changes. A route has a start and an end. Each is this route's own local minimum, with the reactants or the products side by side, and their lowest form can lie well under it. Against 10 measured activation energies of H₂'s reaction with dangling bonds and of the H's loss, with zero-point terms, HSE06 was 0.35 eV off on average (16% of their size). That missed our marks, but beat predicting no change between like cases. The others' mean misses were: HISS 0.36 eV (17%), r²SCAN 0.39 eV (18%). At the Si and Ge of a channel, its barriers counted from H₂ in the gas were on average 0.33 eV too low (21%), and its energies to free an H atom 0.48 eV too high (18%). Some of the measured barriers count from H₂ dissolved in the oxide, which could move that first error by 0.1 eV (6%) either way. Those are all in Si, SiGe, SiC or SiO₂, and no other material's, passivant's or step's energy was checked."}, {"for": ["H₂"], "about": "Plane-wave PAW DFT, with waves that fade out about a cutoff of 510 eV and end at 561, the one k-point (¼, ¼, ¼) and 0.01 eV of Gaussian smearing. A learned potential proposed each route, and r²SCAN and HSE06 each relaxed its ends and its elastic band, unless a member's note says otherwise. The other hybrids are single points on HSE06's path, and the other functionals on r²SCAN's. Each member has its own lowest route, so the partner atoms can differ, as well as what the series changes. A route has a start and an end. Each is this route's own local minimum, with the reactants or the products side by side, and their lowest form can lie well under it. A site alone was relaxed once from the clean stack's structure, with no search for lower forms. Against 10 measured activation energies of H₂'s reaction with dangling bonds and of the H's loss, with zero-point terms, HSE06 was 0.35 eV off on average (16% of their size). That missed our marks, but beat predicting no change between like cases. The others' mean misses were: HISS 0.36 eV (17%), r²SCAN 0.39 eV (18%). At the Si and Ge of a channel, its barriers counted from H₂ in the gas were on average 0.33 eV too low (21%), and its energies to free an H atom 0.48 eV too high (18%). Some of the measured barriers count from H₂ dissolved in the oxide, which could move that first error by 0.1 eV (6%) either way. Those are all in Si, SiGe, SiC or SiO₂, and no other material's, passivant's or step's energy was checked."}], "members": [{"member": "H that leaves", "note": "The step is H in the O vacancy → the vacancy + H on a nearby anion, in a cell of charge +1. "}, {"member": "H₂", "note": "The step is the O vacancy + H₂ → 2 H on its cations.", "HSE06": 0.7, "HISS": 0.72, "r²SCAN": 0.63, "r²SCAN+rVV10": 0.62, "RPBE": 0.93}]}, {"quantity": "the reverse barrier, in eV", "methods_and_checks": [{"for": ["H that leaves"], "about": "Plane-wave PAW DFT, with waves that fade out about a cutoff of 510 eV and end at 561, the one k-point (¼, ¼, ¼) and 0.01 eV of Gaussian smearing. A learned potential proposed each route, and r²SCAN and HSE06 each relaxed its ends and its elastic band, unless a member's note says otherwise. The other hybrids are single points on HSE06's path, and the other functionals on r²SCAN's. Each member has its own lowest route, so the partner atoms can differ, as well as what the series changes. A route has a start and an end. Each is this route's own local minimum, with the reactants or the products side by side, and their lowest form can lie well under it. Against 10 measured activation energies of H₂'s reaction with dangling bonds and of the H's loss, with zero-point terms, HSE06 was 0.35 eV off on average (16% of their size). That missed our marks, but beat predicting no change between like cases. The others' mean misses were: HISS 0.36 eV (17%), r²SCAN 0.39 eV (18%). At the Si and Ge of a channel, its barriers counted from H₂ in the gas were on average 0.33 eV too low (21%), and its energies to free an H atom 0.48 eV too high (18%). Some of the measured barriers count from H₂ dissolved in the oxide, which could move that first error by 0.1 eV (6%) either way. Those are all in Si, SiGe, SiC or SiO₂, and no other material's, passivant's or step's energy was checked."}, {"for": ["H₂"], "about": "Plane-wave PAW DFT, with waves that fade out about a cutoff of 510 eV and end at 561, the one k-point (¼, ¼, ¼) and 0.01 eV of Gaussian smearing. A learned potential proposed each route, and r²SCAN and HSE06 each relaxed its ends and its elastic band, unless a member's note says otherwise. The other hybrids are single points on HSE06's path, and the other functionals on r²SCAN's. Each member has its own lowest route, so the partner atoms can differ, as well as what the series changes. A route has a start and an end. Each is this route's own local minimum, with the reactants or the products side by side, and their lowest form can lie well under it. A site alone was relaxed once from the clean stack's structure, with no search for lower forms. Against 10 measured activation energies of H₂'s reaction with dangling bonds and of the H's loss, with zero-point terms, HSE06 was 0.35 eV off on average (16% of their size). That missed our marks, but beat predicting no change between like cases. The others' mean misses were: HISS 0.36 eV (17%), r²SCAN 0.39 eV (18%). At the Si and Ge of a channel, its barriers counted from H₂ in the gas were on average 0.33 eV too low (21%), and its energies to free an H atom 0.48 eV too high (18%). Some of the measured barriers count from H₂ dissolved in the oxide, which could move that first error by 0.1 eV (6%) either way. Those are all in Si, SiGe, SiC or SiO₂, and no other material's, passivant's or step's energy was checked."}], "members": [{"member": "H that leaves", "note": "The step is H in the O vacancy → the vacancy + H on a nearby anion, in a cell of charge +1. ", "HSE06": 0.64, "HISS": 0.72, "r²SCAN": 0.61}, {"member": "H₂", "note": "The step is the O vacancy + H₂ → 2 H on its cations.", "HSE06": 1.66, "HISS": 1.9, "r²SCAN": 1.6, "r²SCAN+rVV10": 1.58, "RPBE": 1.38}], "agreement": {"margin": 0.05, "all methods": {"on_each_member's_sign": {"agree": 2, "disagree": 0}, "on_each_pair's_order": {"agree": 1, "disagree": 0}}, "HISS against HSE06": {"on_each_member's_sign": {"agree": 2, "disagree": 0}, "on_each_pair's_order": {"agree": 1, "disagree": 0}, "mean_difference": 0.16, "mean_absolute_difference_as_percent_of_the_mean_size": 13.9, "mean_absolute_difference_in_changes_between_members_as_percent_of_their_mean_size": 15.7}, "r²SCAN against HSE06": {"on_each_member's_sign": {"agree": 2, "disagree": 0}, "on_each_pair's_order": {"agree": 1, "disagree": 0}, "mean_difference": -0.045, "mean_absolute_difference_as_percent_of_the_mean_size": 3.9, "mean_absolute_difference_in_changes_between_members_as_percent_of_their_mean_size": 2.9}}}, {"quantity": "the reaction energy, in eV", "methods_and_checks": [{"for": ["H that leaves"], "about": "Plane-wave PAW DFT, with waves that fade out about a cutoff of 510 eV and end at 561, the one k-point (¼, ¼, ¼) and 0.01 eV of Gaussian smearing. A learned potential proposed each route, and r²SCAN and HSE06 each relaxed its ends and its elastic band, unless a member's note says otherwise. The other hybrids are single points on HSE06's path, and the other functionals on r²SCAN's. Each member has its own lowest route, so the partner atoms can differ, as well as what the series changes. A route has a start and an end. Each is this route's own local minimum, with the reactants or the products side by side, and their lowest form can lie well under it. Against 10 measured activation energies of H₂'s reaction with dangling bonds and of the H's loss, with zero-point terms, HSE06 was 0.35 eV off on average (16% of their size). That missed our marks, but beat predicting no change between like cases. The others' mean misses were: HISS 0.36 eV (17%), r²SCAN 0.39 eV (18%). At the Si and Ge of a channel, its barriers counted from H₂ in the gas were on average 0.33 eV too low (21%), and its energies to free an H atom 0.48 eV too high (18%). Some of the measured barriers count from H₂ dissolved in the oxide, which could move that first error by 0.1 eV (6%) either way. Those are all in Si, SiGe, SiC or SiO₂, and no other material's, passivant's or step's energy was checked."}, {"for": ["H₂"], "about": "Plane-wave PAW DFT, with waves that fade out about a cutoff of 510 eV and end at 561, the one k-point (¼, ¼, ¼) and 0.01 eV of Gaussian smearing. A learned potential proposed each route, and r²SCAN and HSE06 each relaxed its ends and its elastic band, unless a member's note says otherwise. The other hybrids are single points on HSE06's path, and the other functionals on r²SCAN's. Each member has its own lowest route, so the partner atoms can differ, as well as what the series changes. A route has a start and an end. Each is this route's own local minimum, with the reactants or the products side by side, and their lowest form can lie well under it. A site alone was relaxed once from the clean stack's structure, with no search for lower forms. Against 10 measured activation energies of H₂'s reaction with dangling bonds and of the H's loss, with zero-point terms, HSE06 was 0.35 eV off on average (16% of their size). That missed our marks, but beat predicting no change between like cases. The others' mean misses were: HISS 0.36 eV (17%), r²SCAN 0.39 eV (18%). At the Si and Ge of a channel, its barriers counted from H₂ in the gas were on average 0.33 eV too low (21%), and its energies to free an H atom 0.48 eV too high (18%). Some of the measured barriers count from H₂ dissolved in the oxide, which could move that first error by 0.1 eV (6%) either way. Those are all in Si, SiGe, SiC or SiO₂, and no other material's, passivant's or step's energy was checked."}], "members": [{"member": "H that leaves", "note": "The step is H in the O vacancy → the vacancy + H on a nearby anion, in a cell of charge +1. ", "HSE06": 1.79, "HISS": 1.95, "r²SCAN": 1.83}, {"member": "H₂", "note": "The step is the O vacancy + H₂ → 2 H on its cations.", "HSE06": -0.97, "HISS": -1.18, "r²SCAN": -0.98, "r²SCAN+rVV10": -0.96, "RPBE": -0.45}], "agreement": {"margin": 0.05, "all methods": {"on_each_member's_sign": {"agree": 2, "disagree": 0}, "on_each_pair's_order": {"agree": 1, "disagree": 0}}, "HISS against HSE06": {"on_each_member's_sign": {"agree": 2, "disagree": 0}, "on_each_pair's_order": {"agree": 1, "disagree": 0}, "mean_difference": -0.025, "mean_absolute_difference_as_percent_of_the_mean_size": 13.4, "mean_absolute_difference_in_changes_between_members_as_percent_of_their_mean_size": 13.4}, "r²SCAN against HSE06": {"on_each_member's_sign": {"agree": 2, "disagree": 0}, "on_each_pair's_order": {"agree": 1, "disagree": 0}, "mean_difference": 0.015, "mean_absolute_difference_as_percent_of_the_mean_size": 1.8, "mean_absolute_difference_in_changes_between_members_as_percent_of_their_mean_size": 1.8}}}]}